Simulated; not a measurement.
{"series": "Si(CH3)2(N(C(CH3)(NCH3))(CH3))* → Si(CH3)(N(C(CH3)(NCH3))(CH3))* + CH3*, on the clean faces of conductors", "what_changes": "the face", "about": "These values are gathered from the members' own records, and the series may have further members that aren't given here. A pair of members is compared in the methods that have both. The methods disagree on it if two put it in opposite orders, each by more than any stated margin, and it's otherwise too close to tell if one is within that margin. Signs are counted likewise. A percentage is null where the mean size is within the margin. Agreement between methods doesn't show that they're right.", "quantities": [{"quantity": "the reaction's energy, in eV", "methods_and_checks": ["Plane-wave PAW DFT. rev-vdW-DF2 made the structures and vibrations, from starts that learned potentials proposed, and r²SCAN+rVV10, optB88-vdW and RPBE are single points on those structures. optB88-vdW is close kin to rev-vdW-DF2, so their agreement shows little, and RPBE has no dispersion, so it binds large fragments too weakly. A star marks what is adsorbed. Each fragment is alone in its cell on a clean face, where a film that grows is crowded and rough. Energies are electronic, with no zero-point energy unless they say so. Against 9 binding energies of H, O and small molecules on Ru, Rh and Ir, derived from measurements, the mean absolute error was 0.33 eV (29% of the mean size) in rev-vdW-DF2, 0.49 (43%) in r²SCAN+rVV10, 0.33 (29%) in optB88-vdW and 0.29 (25%) in RPBE. In rev-vdW-DF2, all of them were too strong. RPBE's error is mostly that of NH₃ and two alkanes, which it binds too weakly or not at all. In rev-vdW-DF2, 7 differences between them of over 0.2 eV (0.61 on average) were 25% off, and 100% had the right sign. So rev-vdW-DF2 missed our pass mark (0.2 eV and 25%, with differences under 50% off and 85% right in sign). Trends between faces are barely tested. No measured case had a halogen, a precursor or a large ligand, or was on Mo or a compound."], "members": [{"member": "Co(0001)", "rev-vdW-DF2": -0.02, "r²SCAN+rVV10": 0.08, "optB88-vdW": 0.11, "RPBE": 0.09}, {"member": "Cu(111)", "rev-vdW-DF2": 0.96, "r²SCAN+rVV10": 0.84, "optB88-vdW": 1.07, "RPBE": 0.95}, {"member": "Ir(111)", "rev-vdW-DF2": -0.45, "r²SCAN+rVV10": -0.52, "optB88-vdW": -0.37, "RPBE": -0.5}, {"member": "Ni(111)", "rev-vdW-DF2": 0.01, "r²SCAN+rVV10": -0.04, "optB88-vdW": 0.15, "RPBE": 0.11}, {"member": "Ru(0001)", "rev-vdW-DF2": -0.52, "r²SCAN+rVV10": -0.57, "optB88-vdW": -0.34, "RPBE": -0.42}], "agreement": {"margin": 0.05, "all methods but RPBE": {"on_each_member's_sign": {"agree": 3, "disagree": 0, "too_close_to_tell": 2}, "on_each_pair's_order": {"agree": 8, "disagree": 0, "too_close_to_tell": 2}}, "all methods": {"on_each_member's_sign": {"agree": 3, "disagree": 0, "too_close_to_tell": 2}, "on_each_pair's_order": {"agree": 8, "disagree": 1, "too_close_to_tell": 1}}, "r²SCAN+rVV10 against rev-vdW-DF2": {"on_each_member's_sign": {"agree": 3, "disagree": 0, "too_close_to_tell": 2}, "on_each_pair's_order": {"agree": 8, "disagree": 0, "too_close_to_tell": 2}, "mean_difference": -0.038, "mean_absolute_difference_as_percent_of_the_mean_size": 19.9, "mean_absolute_difference_in_changes_between_members_as_percent_of_their_mean_size": 13.5}, "optB88-vdW against rev-vdW-DF2": {"on_each_member's_sign": {"agree": 3, "disagree": 0, "too_close_to_tell": 2}, "on_each_pair's_order": {"agree": 8, "disagree": 0, "too_close_to_tell": 2}, "mean_difference": 0.128, "mean_absolute_difference_as_percent_of_the_mean_size": 32.7, "mean_absolute_difference_in_changes_between_members_as_percent_of_their_mean_size": 6.7}, "RPBE against rev-vdW-DF2": {"on_each_member's_sign": {"agree": 3, "disagree": 0, "too_close_to_tell": 2}, "on_each_pair's_order": {"agree": 8, "disagree": 1, "too_close_to_tell": 1}, "mean_difference": 0.05, "mean_absolute_difference_as_percent_of_the_mean_size": 18.9, "mean_absolute_difference_in_changes_between_members_as_percent_of_their_mean_size": 12.6}}}, {"quantity": "the barrier, as the rise from the reactants to the highest of them, the top and the products, in eV", "methods_and_checks": ["Plane-wave PAW DFT. rev-vdW-DF2 made the structures and vibrations, from starts that learned potentials proposed, and r²SCAN+rVV10, optB88-vdW and RPBE are single points on those structures. optB88-vdW is close kin to rev-vdW-DF2, so their agreement shows little, and RPBE has no dispersion, so it binds large fragments too weakly. A star marks what is adsorbed. Each fragment is alone in its cell on a clean face, where a film that grows is crowded and rough. Energies are electronic, with no zero-point energy unless they say so. Against 15 barriers of small molecules on Ru, Rh, Ir and NiAl, derived from measurements (three are those of functionals that match molecular beams, one of them RPBE), the mean absolute error was 0.41 eV (46% of the mean size) in rev-vdW-DF2, 0.50 (55%) in r²SCAN+rVV10, 0.35 (39%) in optB88-vdW and 0.16 (18%) in RPBE. On average rev-vdW-DF2 put the 7 from the gas 0.56 eV (77%) too low, the 5 splittings on the surface 0.29 eV (31%) too low and the 3 recombinations 0.28 eV (22%) too high. In rev-vdW-DF2, 29 differences between them of over 0.2 eV (0.87 on average) were 58% off, and 86% had the right sign. So rev-vdW-DF2 missed our pass mark (0.2 eV and 25%, with differences under 50% off and 85% right in sign). RPBE met it. Trends between faces are barely tested. No measured case had a halogen, a precursor or a large ligand, or was on Mo or a silicide."], "members": [{"member": "Co(0001)", "rev-vdW-DF2": 0.66, "r²SCAN+rVV10": 0.72, "optB88-vdW": 0.76, "RPBE": 0.89}, {"member": "Cu(111)", "rev-vdW-DF2": 1.35, "r²SCAN+rVV10": 1.36, "optB88-vdW": 1.4, "RPBE": 1.37}, {"member": "Ir(111)", "note": "On the lowest proposed path DFT couldn't converge this step's saddle, so the barrier is only an estimate, which may be too high or too low.", "rev-vdW-DF2": 0.44, "r²SCAN+rVV10": 0.38, "optB88-vdW": 0.56, "RPBE": 0.6}, {"member": "Ni(111)", "rev-vdW-DF2": 0.74, "r²SCAN+rVV10": 0.68, "optB88-vdW": 0.82, "RPBE": 0.92}, {"member": "Ru(0001)", "rev-vdW-DF2": 0.44, "r²SCAN+rVV10": 0.41, "optB88-vdW": 0.47, "RPBE": 0.34}], "agreement": {"margin": 0.05, "all methods but RPBE": {"on_each_member's_sign": {"agree": 5, "disagree": 0}, "on_each_pair's_order": {"agree": 8, "disagree": 0, "too_close_to_tell": 2}}, "all methods": {"on_each_member's_sign": {"agree": 5, "disagree": 0}, "on_each_pair's_order": {"agree": 8, "disagree": 0, "too_close_to_tell": 2}}, "r²SCAN+rVV10 against rev-vdW-DF2": {"on_each_member's_sign": {"agree": 5, "disagree": 0}, "on_each_pair's_order": {"agree": 8, "disagree": 0, "too_close_to_tell": 2}, "mean_difference": -0.016, "mean_absolute_difference_as_percent_of_the_mean_size": 6.1, "mean_absolute_difference_in_changes_between_members_as_percent_of_their_mean_size": 14.6}, "optB88-vdW against rev-vdW-DF2": {"on_each_member's_sign": {"agree": 5, "disagree": 0}, "on_each_pair's_order": {"agree": 9, "disagree": 0, "too_close_to_tell": 1}, "mean_difference": 0.076, "mean_absolute_difference_as_percent_of_the_mean_size": 10.5, "mean_absolute_difference_in_changes_between_members_as_percent_of_their_mean_size": 10.8}, "RPBE against rev-vdW-DF2": {"on_each_member's_sign": {"agree": 5, "disagree": 0}, "on_each_pair's_order": {"agree": 8, "disagree": 0, "too_close_to_tell": 2}, "mean_difference": 0.098, "mean_absolute_difference_as_percent_of_the_mean_size": 19.0, "mean_absolute_difference_in_changes_between_members_as_percent_of_their_mean_size": 38.7}}}]}